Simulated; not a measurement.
{"film": "RuAl", "face": "RuAl(110)", "precursor": "Ru(Me-amd)2(CO)2", "co_reactants": ["Al(CH3)3", "H2"], "abbreviations": {"HMe-amd": "N,N'-dimethylacetamidine, C4H10N2", "Me-amd": "N,N'-dimethylacetamidinate, C4H9N2"}, "about": "A calculated cycle of thermal atomic layer deposition (ALD), in growth on one face of the film itself, so it says nothing of nucleation on another material. Its values are calculated, and use a measurement only where they say so. The precursor and the process may never have been tried, and volatility wasn't calculated. * marks an adsorbed species, (g) a gas and (s) a solid. Formulas show which atoms are joined, and no multiple bonds.", "caveat": "In rev-vdW-DF2's tests of this slab with Cl, CO and an adatom, a finer k-mesh than the energies' moved an energy of adsorption by up to 0.007 eV (0.4%), a wider cell (where the site was the same) by 0.01 eV (0.6%), and more held layers by 0.05 eV (2.7%), where the percentages are of those energies' mean size. The clean slab has no moment in rev-vdW-DF2, but r²SCAN+rVV10 has a magnetic state that is 1 meV an atom lower, which isn't used.", "series": ["Thermal ALD on RuAl(110) with Al(CH3)3 and then H2, in which the metal's precursor changes", "Thermal ALD on RuAl(110) from Ru(Me-amd)2(CO)2, in which the co-reactant changes", "Thermal ALD from Ru(Me-amd)2(CO)2 and Al(CH3)3 and then H2, in which the film or its face changes"], "conditions": "Ru(Me-amd)2(CO)2 at 10 Pa for 2 s, then Al(CH3)3 at 100 Pa for 10 s, then H2 at 100 Pa for 10 s, each followed by 5 s in vacuum. Single Al(CH3)3 units are in equilibrium with larger molecules, which are taken to land as such units with no barrier.", "method": {"slab": "The slab was cut from the crystal at rev-vdW-DF2's lattice (a = 2.993 Å), and is 6.3 Å thick, with its lowest 50% of atoms held and Al and Ru outermost. In rev-vdW-DF2 its surface energy is 42% above that of the lowest face that was tried, (100), at chemical potentials midway between those of the film's equilibria with its two neighbouring solids.", "dft": "Plane-wave PAW DFT in our DFT code. Each adsorbed fragment and each step was calculated alone on a slab about 11 to 14 Å wide. Learned potentials proposed poses and paths, and rev-vdW-DF2 gave the structures and the adsorbates' harmonic vibrations. r²SCAN+rVV10, optB88-vdW and RPBE are single points on those. optB88-vdW is close kin to rev-vdW-DF2, so their agreement shows little. RPBE has no dispersion, and can leave a molecule unbound on those structures, which acts as a false barrier to its landing, so its kinetics means little for bulky precursors.", "network": "The steps were listed by rule: the loss of each ligand, the scissions of small fragments, chosen transfers of H and of ligands, and the ways to volatile products. A step outside that list may be faster. A metal complex or silane that any of our cycles doses is taken only in the pose in which it lands, even where a step makes it on the face. Some have a form that is lower by 0.2 to about 2 eV, so such a step can be far too slow. A larger ligand breaks down only by the one or two routes that a rough search with the learned potential PET-MAD found easiest, and takes H in one order. That choice matters: for one Ru precursor, adding other cycles' carbon fragments cut the growth 7 to 600 times, and the precursor's own deposition thousands of times. The co-reactant by itself runs on all this cycle's steps, which depend on the precursor's ligands, so its own deposit, and whether growth counts as self-limited, can differ greatly between cycles on one face.", "rates": "Harmonic transition-state theory, on the adsorbates' own modes less a saddle's lowest, with those under 50 cm⁻¹ raised to that, and ideal gases with their full entropy. There's no tunnelling, and equivalent paths count once. Diffusion and a molecule's landing in its adsorbed state are assumed to have no barrier. An atom joins or leaves a solid, with no barrier, as a bare adatom. On a flat face a lone one usually lies well above the solid, so the last ligand may leave more easily at a real step or island. A metal atom can also do so with one of the face's O, as at a kink, and in a further run with one halogen. Either can give etching, which may or may not be real. Where DFT's layers of a compound film's own elements, or of Al or Zn, gather into islands, atoms also pass straight between those and the solids, which can speed etching as well as growth, though a step's values are a lone adatom's. Other atoms first have to leave theirs.", "simulation": "Our own mean-field rate equations, with 15 sites a nm² and nothing fitted to measurements, ran from the clean face for up to 100 cycles. Residues can go on building up for thousands, so even a growth that isn't marked as still changing may later fall, or stop. By-products never return, one with a metal, Si or B but no C or H leaves no faster than its vapour pressure in that functional allows (where it isn't also a reactant, and the calculated solids and 100 Pa of O2 can make it up; RPBE's is often many powers of ten above the others', and can give false etching), and the face keeps its structure. In a cycle, residues stay on top and block the face, and a solid that their chemical potentials favour is only noted. The precursor was also run by itself, on the steps that all its cycles on this face share, and once more with its metal's carbides, nitrides, oxides and phosphides free to grow and one atomic layer of the film within reach. Any carbon of its own can also become graphite, with no barrier, in a third such run, and in no other. In those three its own O, and its N except on a nitride, are crowded as its other fragments are. No other solid has a surface of its own, so the model can miss the growth of an oxide that ends a real window. The cycles ended sooner only where they repeated exactly, or were very slow to integrate. Any others are marked as still changing if their deposit varied by over 5% plus 0.005 atoms a nm² in the last 30, unless they swing. A swing's mean can depend on the time steps. The metal and each calculated compound of the film's two elements can grow, with no barrier to nucleation or to mixing, though a bare metal atom reaches a compound only through its pure solid, and one atomic layer of the earlier film can react in each cycle, or in the whole of a reactant's run by itself. Many windows rest on that depth. Bare foreign adatoms that are under 1e-20 a site name no solid, unless the face also holds islands of them, or bare carbon chains.", "crowding": "A fragment's binding weakens as in DFT's layers of it, or of one with the same two or more atoms other than H, and steeply beyond the densest, which a small cell can make too sharp for a large ligand. Any other, and NH3, is raised by the layer's spreading pressure times its van der Waals footprint, and if it's volatile by at most its binding. Any attraction in DFT's layers is left out, unless single atoms gather into islands. A gas with a calculated vapour pressure counts as volatile above 1e-4 Pa, a sharp switch that can itself start or stop the growth. Only this cycle's own layers lend their curves, so another cycle on this face may crowd the same fragment differently. A molecule that may lie on top of the layer takes almost no room, so one that evaporates slowly can pile up past a layer. A metal complex's saddle is raised as its reactants are, and any other by the mean of its two sides. There are no hydrogen bonds between unlike species, so NH3 and H2O are hindered too much. In 5678 of our rev-vdW-DF2 calculations of a fragment or a saddle in a layer of another, made after this rule was chosen, the mean rise was 0.52 eV, and 0.80 eV by this rule, whose mean error was 0.50 eV (77% of the rises' mean size). 40% of those layers were of O, CO, Cl or F, and 75% on pure metals. A full layer can jam, since a step's products need their whole size in it, which can give a false lack of growth. Growth can be very sensitive to those sizes: making one residue 7% smaller cut one cycle's a hundredfold, and giving fragments that differ only in H their own sizes, in place of one, moved some onsets by over 200 K, in several functionals alike. The model also assumes that H crowds only H, that bare metal atoms crowd only each other, that a co-reactant's own O, N, halogen, Si, B, Al or Zn species crowd only each other (but for O beside a halide or oxide precursor), and that all the rest crowd each other. In DFT's layers those groups do crowd each other. The assumption stands in for a real layer's defects and for reactions on top of it, so the groups' amounts can add up to more than a real face holds. One further run has a single group. Where a layer was calculated in two cells, and its lone fragment binds more strongly in the wider one than in the narrower, that gain is left out, as is any smaller repulsion."}, "checks_against_measurements": ["This model missed our pass mark against published processes (70% of each outcome right, and temperatures within 50 K, better than guessing their median and 75% in order). So did an earlier version, whose cases guided its changes. It ran at its own doses, on flat faces, and is fitted to no case, but wasn't built blind to any. Growth counted, self-limited or not, at any temperature that the paper tried, unless one foreign solid stayed favoured. The figures are rev-vdW-DF2's. Its new cases are too few for a pass. Of 6 processes that grew the metal, it grew it in 3, but all of those are just old cases with one more dose. In 6 that grew an oxide or a nitride, it grew no metal, but nothing else either. For 7 precursors, its temperatures of decomposition were a mean 219 K from the published ones (42% of the absolute temperature; +162 K with its sign), or 120 K (23%; +40 K) if their carbon can become graphite, against 85 K for guessing their median. Many of the published ones are only upper bounds, and one is disputed. On the old cases, which are no test of the changes, it grew the metal in 19 of the 24 that did (RPBE in 4, and rev-vdW-DF2 in 2 if every adsorbate crowds every other), and wrongly in 3 of the 11 that didn't. It was off by 78 K (16%; +58 K) in 18 lowest reported temperatures of growth, against 47 K for guessing, and by 267 K (50%; +255 K) in 8 of decomposition, or 126 K (24%; +37 K) with graphite, against 86 K. Temperatures outside 50 to 650 °C count as those ends, and without graphite 9 of the 15 precursors didn't decompose below 650 °C. Most of the processes that grew the metal burn the ligands of Ru, Rh or Ir, and none confirms the model's growth from a chloride, or of a silicide or an aluminide.", "The model also missed our pass mark on published processes for Co, Cu, Ni, Pt, W and four nitrides, with no silicide or aluminide among them. They were listed beforehand, but the model was then changed after runs on closely related cycles, and a few weren't calculated. In rev-vdW-DF2 it grew the metal in 13 of 15 that did (7 if every adsorbate crowds every other, and 4 in RPBE), though two of those were only a Cu precursor's own decomposition. The count stayed at 13 until more of nitrogen's steps were added, which made it 14, but that came after these results had been seen, so the gain is no test. It grew the metal in just 2 of 12 more that had been set aside as poorer tests. It grew a conducting nitride in 2 of 10 that did, and only from 450 °C. Of 28 that gave an oxide, another nitride or nothing, it wrongly grew the conductor in 11 (4 with that crowding), and nothing in 14. With O₂ or O₃ as the only co-reactant, all 12 processes of Co, Cu, Ni and W really gave oxides, but it gave the metal in 7. It was off by a mean 122 K (23% of the absolute temperature; +89 K with its sign) in 11 lowest reported temperatures of growth, most of all on the nitrides, against 79 K for guessing their median. In 11 temperatures of decomposition, many only bounds and none on Cu or Ni, it was off by 264 K (51%; +264 K), or 135 K (26%; +84 K) with graphite, against 66 K. Those figures count as 650 °C the 2 that didn't grow below that, and the 7 that didn't decompose (1 with graphite).", "Against the tabulated enthalpies of 26 whole reactions of 12 precursors (halides, carbonyls and RuO₄), for each molecule of precursor, the mean absolute error was 1.57 eV (47% of the mean size) in rev-vdW-DF2, 1.59 (47%) in r²SCAN+rVV10, 1.94 (57%) in optB88-vdW and 1.76 (52%) in RPBE. Every one was too far uphill in every method, so the methods' spread doesn't show this error. VASP repeated three of them in all but RPBE, and was a further 0.05 to 0.36 eV uphill (2% to 13% of the error). In rev-vdW-DF2, 93 differences between them of over 0.3 eV (5.1 on average) were 15% off, and 95% had the right sign. So rev-vdW-DF2 missed our pass mark (0.5 eV and 15%). For 3 that burn two precursors' ligands, the mean absolute error was 5.53 eV (8.9% of the mean size) in rev-vdW-DF2, 4.46 (7.1%) in r²SCAN+rVV10, 5.67 (9.1%) in optB88-vdW and 4.88 (7.8%) in RPBE. So rev-vdW-DF2 missed our pass mark (the same).", "Against 15 barriers of small molecules on Ru, Rh, Ir and NiAl, derived from measurements (three are those of functionals that match molecular beams, one of them RPBE), the mean absolute error was 0.41 eV (46% of the mean size) in rev-vdW-DF2, 0.50 (55%) in r²SCAN+rVV10, 0.35 (39%) in optB88-vdW and 0.16 (18%) in RPBE. On average rev-vdW-DF2 put the 7 from the gas 0.56 eV (77%) too low, the 5 splittings on the surface 0.29 eV (31%) too low and the 3 recombinations 0.28 eV (22%) too high. In rev-vdW-DF2, 29 differences between them of over 0.2 eV (0.87 on average) were 58% off, and 86% had the right sign. So rev-vdW-DF2 missed our pass mark (0.2 eV and 25%, with differences under 50% off and 85% right in sign). RPBE met it. Trends between faces are barely tested. No measured case had a halogen, a precursor or a large ligand, or was on Mo or a silicide.", "Against 9 binding energies of H, O and small molecules on Ru, Rh and Ir, derived from measurements, the mean absolute error was 0.33 eV (29% of the mean size) in rev-vdW-DF2, 0.49 (43%) in r²SCAN+rVV10, 0.33 (29%) in optB88-vdW and 0.29 (25%) in RPBE. In rev-vdW-DF2, all of them were too strong. RPBE's error is mostly that of NH₃ and two alkanes, which it binds too weakly or not at all. In rev-vdW-DF2, 7 differences between them of over 0.2 eV (0.61 on average) were 25% off, and 100% had the right sign. So rev-vdW-DF2 missed our pass mark (0.2 eV and 25%, with differences under 50% off and 85% right in sign). Trends between faces are barely tested. No measured case had a halogen, a precursor or a large ligand, or was on Mo or a compound."], "this_network": {"fragments": 88, "steps": {"with a saddle": 134, "with no saddle on their lowest proposed path": 3, "with an estimated top": 6, "dropped, since a fragment of theirs falls apart by itself": 1}, "layers": 20}, "how_steps_are_given": "Each functional's list is the reaction energy and the barrier (electronic, in eV), and log10 of the rate constant per second at 200, 300 and 400 °C. All are for the bare face, and count from reactants that lie apart, so crowding changes them. A rate is the constant times each reactant's coverage, and a landing's is for one site at its dose's pressure. The bonds and the prefactor are rev-vdW-DF2's, and the prefactor goes with the electronic barrier at 300 °C. The lists of fastest steps rank only scissions, chosen transfers and desorption, and not additions or most other reverse steps, which may be faster.", "cycle": {"simulation": "rev-vdW-DF2's at 250 °C", "outcome": "self-limited growth, off the film's composition, with solid Al4C3 favoured", "its last cycle's balance for each Ru atom, to two figures, without traces but with side reactions, which an endless supply of gas can make huge": "Ru(Me-amd)2(CO)2(g) + 2.3 Al(CH3)3(g) → 0.059 Ru4Al13(s) + 0.75 RuAl2(s) + 0.011 RuAl6(s) + 2.4 C2H4(g) + 0.72 C2H2(g) + 4 HCN(g) + 2 CO(g) + 2.5 H2(g) + 4.7 CH4(g)", "doubt": "For its gases to leave at 250 °C, the model's crowding has to weaken their binding: C2H2's by at least 1.3 eV. On a real face they may stay, or react in another way.", "route": "One closed route along that cycle's net flows, for one unit of RuAl2. Others run beside it, so its net reaction needn't be the balance. On balance this route takes up no H2.", "net": {"reaction": "Ru(Me-amd)2(CO)2(g) + 2 Al(CH3)3(g) → RuAl2(s) + 4 C2H4(g) + 4 HCN(g) + 2 CO(g) + 4 H2(g) + 2 CH4(g)", "electronic energy, and free energy at 200, 300 and 400 °C with each gas at 1 bar, in eV": {"rev-vdW-DF2": [8.54, -0.89, -2.57, -4.23], "r²SCAN+rVV10": [9.39, -0.04, -1.72, -3.38], "optB88-vdW": [8.48, -0.95, -2.63, -4.29], "RPBE": [6.43, -3.01, -4.68, -6.35]}, "agreement": "The functionals agree on the sign at 300 °C, where they differ by up to 2.96 eV, or 102% of its mean size.", "by_other_methods": {"about": "Enthalpy at 298 K, partly from measurement. The gases and the solid's free atoms are in each method, in Gaussians, with rev-vdW-DF2's vibrations. The atoms condense by their elements' measured enthalpies of sublimation (CRC Handbook, 2000), and a compound forms from its elements in rev-vdW-DF2. It has no spin–orbit coupling, whose lowering of a heavy atom would put deposition further downhill. No rate or simulation uses it. Against the tabulated enthalpies of 12 reductions of gaseous halides and oxides by H₂, the mean absolute error was 0.46 eV (20% of the mean size) in ωB97M-V, 0.55 (23%) in ωB97M(2) and 0.35 (15%) in CCSD(T). So ωB97M-V missed our pass mark (0.5 eV and 15%). On the 26 reactions by which the slabs' methods were checked, the mean absolute error was 0.72 eV (21% of the mean size) in ωB97M-V, 0.85 (25%) in ωB97M(2) and 0.32 (9.4%) in CCSD(T). On the 3 that burn ligands, the mean absolute error was 1.68 eV (2.7% of the mean size) in ωB97M-V, 1.68 (2.7%) in ωB97M(2) and 0.32 (2.1%) in CCSD(T) (on the 1 that gave a value). No scored case had Rh or Ir.", "enthalpy_at_25_°C_eV": {"CCSD(T)": 5.58, "ωB97M-V": 6.07, "ωB97M(2)": 6.44}}}, "doses": [{"dose": "Ru(Me-amd)2(CO)2", "sum": "Ru(Me-amd)2(CO)2(g) + 2 Al* → RuAl2(s) + 4 HCN(g) + 2 CO(g) + 6 H2(g) + 2 CHC*", "steps": [{"step": "Ru(Me-amd)2(CO)2(g) → Ru(Me-amd)2(CO)2*", "rev-vdW-DF2": [-4.29, 0.0, 3.6, 3.6, 3.6], "r²SCAN+rVV10": [-4.88, 0.0, 3.6, 3.6, 3.6], "optB88-vdW": [-4.15, 0.0, 3.6, 3.6, 3.6], "RPBE": [-0.65, 0.0, -2.2, -3.3, -4.1]}, {"step": "Ru(Me-amd)2(CO)2* → Ru(CH3NC(CH3)NCH2)(Me-amd)(CO)2* + H*", "rev-vdW-DF2": [-0.76, 0.3, 10.9, 11.3, 11.5], "r²SCAN+rVV10": [-0.97, 0.3, 11.0, 11.3, 11.6], "optB88-vdW": [-0.6, 0.39, 9.9, 10.5, 10.8], "RPBE": [-0.89, 0.38, 10.1, 10.6, 11.0], "bonds_at_the_saddle": "C–H 1.46 Å", "log10_prefactor": 13.9}, {"step": "Ru(CH3NC(CH3)NCH2)(Me-amd)(CO)2* → Ru(Me-amd)(CO)2* + CH3NC(CH3)NCH2*", "rev-vdW-DF2": [-0.36, 0.88, 3.4, 5.1, 6.3], "r²SCAN+rVV10": [-0.3, 1.06, 1.5, 3.5, 5.0], "optB88-vdW": [-0.39, 0.81, 4.1, 5.7, 6.8], "RPBE": [-0.58, 0.88, 3.4, 5.1, 6.3], "bonds_at_the_saddle": "Ru–N 3.28 Å", "log10_prefactor": 12.8}, {"step": "Ru(Me-amd)(CO)2* → Ru(Me-amd)(CO)* + CO*", "rev-vdW-DF2": [-0.12, 8.6, 9.1, 9.5], "r²SCAN+rVV10": [-0.16, 0.21, 9.9, 10.2, 10.5], "optB88-vdW": [-0.08, 0.35, 8.3, 8.9, 9.4], "RPBE": [-0.18, 0.51, 6.6, 7.5, 8.2], "bonds_at_the_saddle": "Ru–O 2.79 Å", "log10_prefactor": 12.0}, {"step": "Ru(Me-amd)(CO)* → Ru(Me-amd)* + CO*", "rev-vdW-DF2": [-0.11, 0.6, 7.4, 8.5, 9.2], "r²SCAN+rVV10": [-0.06, 0.56, 7.8, 8.8, 9.5], "optB88-vdW": [-0.19, 0.55, 8.0, 8.9, 9.6], "RPBE": [-0.9, 0.55, 7.9, 8.9, 9.6], "bonds_at_the_saddle": "Ru–C 2.77 Å", "log10_prefactor": 13.7}, {"step": "Ru(Me-amd)* → Ru(CH3NC(CH3)NCH2)* + H*", "rev-vdW-DF2": [-0.43, 0.49, 6.7, 7.3, 7.8], "r²SCAN+rVV10": [-0.6, 0.44, 7.3, 7.8, 8.2], "optB88-vdW": [-0.26, 0.62, 5.3, 6.2, 6.8], "RPBE": [0.19, 1.33, -2.2, 0.0, 1.5], "bonds_at_the_saddle": "C–H 1.46 Å", "log10_prefactor": 11.6}, {"step": "Ru(CH3NC(CH3)NCH2)* → Ru* + CH3NC(CH3)NCH2*", "rev-vdW-DF2": [0.12, 0.8, 3.0, 4.6, 5.7], "r²SCAN+rVV10": [0.13, 0.83, 2.6, 4.2, 5.4], "optB88-vdW": [0.1, 0.75, 3.5, 5.0, 6.0], "RPBE": [0.26, 1.08, 0.0, 2.1, 3.6], "bonds_at_the_saddle": "Ru–N 2.65 Å", "log10_prefactor": 11.6}, {"step": "CH3NC(CH3)NCH2* → CH3NC(CH3)NCH* + H*", "times": "2", "rev-vdW-DF2": [-0.53, 0.07, 13.0, 13.0, 13.1], "r²SCAN+rVV10": [-0.64, 0.06, 13.0, 13.1, 13.1], "optB88-vdW": [-0.51, 0.1, 12.7, 12.8, 12.9], "RPBE": [-0.54, 0.08, 12.9, 13.0, 13.0], "bonds_at_the_saddle": "C–H 1.47 Å", "log10_prefactor": 13.7}, {"step": "CH3NC(CH3)NCH* → CH2NC(CH3)NCH* + H*", "times": "2", "rev-vdW-DF2": [-0.03, 0.68, 6.5, 7.5, 8.3], "r²SCAN+rVV10": [-0.13, 0.66, 6.8, 7.7, 8.4], "optB88-vdW": [0.08, 0.8, 5.3, 6.5, 7.4], "RPBE": [0.26, 0.95, 3.7, 5.2, 6.2], "bonds_at_the_saddle": "C–H 1.50 Å", "log10_prefactor": 13.5}, {"step": "CH2NC(CH3)NCH* → CHNC(CH3)NCH* + H*", "times": "2", "rev-vdW-DF2": [-0.32, 0.22, 12.2, 12.4, 12.6], "r²SCAN+rVV10": [-0.45, 0.19, 12.5, 12.6, 12.7], "optB88-vdW": [-0.21, 11.0, 11.4, 11.7], "RPBE": [-0.29, 0.24, 12.0, 12.2, 12.4], "bonds_at_the_saddle": "C–H 1.50 Å", "log10_prefactor": 14.3}, {"step": "CHNC(CH3)NCH* → CHNC(CH3)NC* + H*", "times": "2", "rev-vdW-DF2": [-0.58, 10.7, 11.1, 11.5], "r²SCAN+rVV10": [-0.69, 0.34, 10.5, 11.0, 11.4], "optB88-vdW": [-0.58, 10.7, 11.2, 11.5], "RPBE": [-0.77, 0.16, 12.5, 12.6, 12.7], "bonds_at_the_saddle": "C–H 1.32 Å", "log10_prefactor": 14.0}, {"step": "CHNC(CH3)NC* → CH3C(N)NC* + CH*", "times": "2", "rev-vdW-DF2": [-0.26, 1.14, 1.7, 3.8, 5.2], "r²SCAN+rVV10": [-0.35, 1.17, 1.5, 3.5, 5.0], "optB88-vdW": [-0.24, 1.13, 1.8, 3.8, 5.3], "RPBE": [-0.18, 1.2, 1.1, 3.3, 4.8], "bonds_at_the_saddle": "N–C 2.00 Å", "log10_prefactor": 13.8}, {"step": "CH3C(N)NC* → CH2C(N)NC* + H*", "times": "2", "rev-vdW-DF2": [0.18, 0.99, 2.7, 4.4, 5.5], "r²SCAN+rVV10": [0.03, 0.88, 3.9, 5.3, 6.4], "optB88-vdW": [0.24, 1.06, 2.0, 3.7, 5.0], "RPBE": [0.42, 1.19, 0.6, 2.6, 4.0], "bonds_at_the_saddle": "C–H 1.55 Å", "log10_prefactor": 13.0}, {"step": "CH2C(N)NC* → CH2CN* + CN*", "times": "2", "rev-vdW-DF2": [-0.05, 0.96, 4.8, 6.5, 7.7], "r²SCAN+rVV10": [-0.19, 1.03, 4.1, 5.9, 7.2], "optB88-vdW": [-0.01, 0.88, 5.6, 7.2, 8.3], "RPBE": [-0.01, 0.87, 5.7, 7.3, 8.4], "bonds_at_the_saddle": "N–C 2.28 Å", "log10_prefactor": 14.9}, {"step": "CH2CN* → CHCN* + H*", "times": "2", "rev-vdW-DF2": [0.22, 0.86, 5.5, 6.9, 7.8], "r²SCAN+rVV10": [0.13, 0.88, 5.3, 6.6, 7.6], "optB88-vdW": [0.31, 0.96, 4.5, 6.0, 7.1], "RPBE": [0.26, 0.87, 5.4, 6.8, 7.7], "bonds_at_the_saddle": "C–H 1.55 Å", "log10_prefactor": 14.4}, {"step": "CHCN* → CN* + CH*", "times": "2", "rev-vdW-DF2": [-0.84, 0.49, 8.3, 9.2, 9.8], "r²SCAN+rVV10": [-1.0, 0.45, 8.7, 9.5, 10.1], "optB88-vdW": [-0.85, 0.5, 8.2, 9.1, 9.7], "RPBE": [-0.83, 0.51, 8.1, 9.0, 9.7], "bonds_at_the_saddle": "C–C 1.84 Å", "log10_prefactor": 13.5}, {"step": "CO* → CO(g)", "times": "2", "rev-vdW-DF2": [2.26, 2.26, -7.7, -3.7, -0.9], "r²SCAN+rVV10": [2.42, 2.42, -9.4, -5.1, -2.1], "optB88-vdW": [2.2, 2.2, -7.1, -3.2, -0.5], "RPBE": [1.9, 1.9, -3.9, -0.5, 1.8], "log10_prefactor": 16.2}, {"step": "2 CH* → C2H2*", "times": "2", "rev-vdW-DF2": [0.08, 1.38, -2.6, 0.0, 1.8], "r²SCAN+rVV10": [0.22, 1.51, -4.0, -1.2, 0.8], "optB88-vdW": [0.03, 1.34, -2.1, 0.4, 2.2], "RPBE": [0.1, 1.41, -2.9, -0.3, 1.6], "bonds_at_the_saddle": "C–C 2.08 Å", "log10_prefactor": 12.1}, {"step": "C2H2* → CHC* + H*", "times": "2", "rev-vdW-DF2": [0.31, 1.27, 2.0, 4.1, 5.7], "r²SCAN+rVV10": [0.24, 1.32, 1.4, 3.6, 5.2], "optB88-vdW": [1.31, 1.5, 3.7, 5.3], "RPBE": [0.37, 1.26, 2.1, 4.2, 5.7], "bonds_at_the_saddle": "C–H 1.53 Å", "log10_prefactor": 15.3}, {"step": "CN* + H* → HCN*", "times": "4", "rev-vdW-DF2": [-0.16, 0.83, 4.6, 6.2, 7.3], "r²SCAN+rVV10": [-0.06, 0.96, 3.2, 5.0, 6.3], "optB88-vdW": [-0.17, 0.84, 4.5, 6.1, 7.2], "RPBE": [-0.11, 0.78, 5.1, 6.6, 7.6], "bonds_at_the_saddle": "C–H 1.40 Å", "log10_prefactor": 13.5}, {"step": "HCN* → HCN(g)", "times": "4", "rev-vdW-DF2": [2.29, 2.29, -6.7, -2.6, 0.3], "r²SCAN+rVV10": [2.58, 2.58, -9.9, -5.2, -1.9], "optB88-vdW": [2.16, 2.16, -5.3, -1.4, 1.3], "RPBE": [1.48, 1.48, 1.9, 4.6, 6.4], "log10_prefactor": 17.5}, {"step": "2 H* → H2*, with no saddle by assumption", "times": "6", "note": "Many starts of H2* fell apart as they relaxed on the learned potential PET-MAD, so the simulation lets it split and rejoin with no saddle, beside any path that has one. DFT didn't test that.", "reaction_energy_eV": {"rev-vdW-DF2": 0.52, "r²SCAN+rVV10": 0.66, "optB88-vdW": 0.5, "RPBE": 0.49}}, {"step": "H2* → H2(g)", "times": "6", "rev-vdW-DF2": [0.78, 0.78, 6.4, 7.8, 8.7], "r²SCAN+rVV10": [0.94, 0.94, 4.7, 6.4, 7.5], "optB88-vdW": [0.69, 0.69, 7.4, 8.6, 9.4], "RPBE": [0.56, 0.56, 8.7, 9.7, 10.4], "log10_prefactor": 14.7}, {"step": "Ru* → Ru(s)", "reaction_energy_eV": {"rev-vdW-DF2": -1.53, "r²SCAN+rVV10": -1.58, "optB88-vdW": -1.46, "RPBE": -1.42}}, {"step": "4/13 Ru(s) + Al* → 1/13 Ru4Al13(s)", "times": "13/4", "reaction_energy_eV": {"rev-vdW-DF2": 0.22, "r²SCAN+rVV10": 0.13, "optB88-vdW": 0.23, "RPBE": -0.03}}, {"step": "1/5 Ru4Al13(s) → 4/5 RuAl2(s) + Al*", "times": "5/4", "reaction_energy_eV": {"rev-vdW-DF2": -0.8, "r²SCAN+rVV10": -0.78, "optB88-vdW": -0.8, "RPBE": -0.56}}]}, {"dose": "Al(CH3)3", "sum": "2 Al(CH3)3(g) → 2 Al(CH3)* + 5 H2(g) + 2 CHC*", "steps": [{"step": "Al(CH3)3(g) → Al(CH3)3*", "times": "2", "rev-vdW-DF2": [-1.85, 0.0, 5.0, 4.9, 4.9], "r²SCAN+rVV10": [-2.16, 0.0, 5.0, 4.9, 4.9], "optB88-vdW": [-1.77, 0.0, 5.0, 4.9, 4.9], "RPBE": [-0.73, 0.0, 5.0, 4.9, 4.8]}, {"step": "Al(CH3)3* → Al(CH3)2* + CH3*", "times": "2", "note": "In DFT further bonds parted beyond its top.", "rev-vdW-DF2": [-0.37, 0.09, 11.5, 11.6, 11.7], "r²SCAN+rVV10": [-0.41, 0.11, 11.2, 11.4, 11.5], "optB88-vdW": [-0.26, 0.11, 11.2, 11.4, 11.5], "RPBE": [-0.27, 0.11, 11.2, 11.4, 11.5], "bonds_at_the_saddle": "Al–C 2.38 Å", "log10_prefactor": 12.4}, {"step": "Al(CH3)2* → Al(CH3)* + CH3*", "times": "2", "note": "Its lowest proposed path had no saddle. Any further barrier is the height of a pose on that path over the lowest one.", "rev-vdW-DF2": [-0.22, 0.0, 12.2, 12.2, 12.2], "r²SCAN+rVV10": [-0.26, 0.0, 12.2, 12.2, 12.2], "optB88-vdW": [-0.15, 0.0, 12.2, 12.2, 12.2], "RPBE": [-0.13, 0.0, 12.2, 12.2, 12.2], "log10_prefactor": 12.2}, {"step": "CH3* → CH2* + H*", "times": "4", "rev-vdW-DF2": [-0.27, 0.3, 10.8, 11.2, 11.5], "r²SCAN+rVV10": [-0.37, 0.31, 10.6, 11.1, 11.4], "optB88-vdW": [-0.24, 10.4, 10.9, 11.2], "RPBE": [-0.24, 0.32, 10.6, 11.1, 11.4], "bonds_at_the_saddle": "C–H 1.59 Å", "log10_prefactor": 13.8}, {"step": "CH2* → CH* + H*", "times": "4", "rev-vdW-DF2": [-0.67, 0.2, 11.9, 12.1, 12.3], "r²SCAN+rVV10": [-0.82, 0.18, 12.1, 12.3, 12.4], "optB88-vdW": [-0.6, 0.26, 11.2, 11.5, 11.8], "RPBE": [-0.61, 0.24, 11.5, 11.7, 12.0], "bonds_at_the_saddle": "C–H 1.40 Å", "log10_prefactor": 13.9}, {"step": "2 CH* → C2H2*", "times": "2", "values": "as above"}, {"step": "C2H2* → CHC* + H*", "times": "2", "values": "as above"}, {"step": "2 H* → H2*, with no saddle by assumption", "times": "5", "values": "as above"}, {"step": "H2* → H2(g)", "times": "5", "values": "as above"}]}, {"dose": "H2", "sum": "2 Al(CH3)* + 7 H2(g) + 4 CHC* → 2 Al* + 4 C2H4(g) + 2 CH4(g)", "steps": [{"step": "H2(g) → H2*", "times": "7", "rev-vdW-DF2": [-0.78, 0.0, 5.8, 5.7, 5.7], "r²SCAN+rVV10": [-0.94, 0.0, 5.8, 5.7, 5.7], "optB88-vdW": [-0.69, 0.0, 5.8, 5.7, 5.7], "RPBE": [-0.56, 0.0, 5.8, 5.7, 5.7]}, {"step": "Al(CH3)* → Al* + CH3*", "times": "2", "rev-vdW-DF2": [0.32, 0.88, 2.7, 4.2, 5.3], "r²SCAN+rVV10": [0.97, 1.7, 3.4, 4.7], "optB88-vdW": [0.43, 0.94, 2.0, 3.7, 4.9], "RPBE": [0.76, 1.21, -0.9, 1.3, 2.9], "bonds_at_the_saddle": "Al–C 2.45 Å", "log10_prefactor": 12.0}, {"step": "H2* → 2 H*, with no saddle by assumption", "times": "7", "note": "Many starts of H2* fell apart as they relaxed on the learned potential PET-MAD, so the simulation lets it split and rejoin with no saddle, beside any path that has one. DFT didn't test that.", "reaction_energy_eV": {"rev-vdW-DF2": -0.52, "r²SCAN+rVV10": -0.66, "optB88-vdW": -0.5, "RPBE": -0.49}}, {"step": "CHC* + H* → CH2C*", "times": "4", "rev-vdW-DF2": [0.1, 0.86, 5.0, 6.6, 7.7], "r²SCAN+rVV10": [0.23, 0.99, 3.6, 5.5, 6.8], "optB88-vdW": [0.06, 0.86, 5.0, 6.6, 7.8], "RPBE": [-0.09, 0.69, 6.8, 8.1, 9.0], "bonds_at_the_saddle": "C–H 1.54 Å", "log10_prefactor": 14.2}, {"step": "CH2C* + H* → CH2CH*", "times": "4", "rev-vdW-DF2": [0.37, 0.75, 5.0, 6.4, 7.4], "r²SCAN+rVV10": [0.51, 0.86, 3.8, 5.5, 6.6], "optB88-vdW": [0.31, 0.75, 5.0, 6.4, 7.4], "RPBE": [0.34, 0.74, 5.1, 6.5, 7.5], "bonds_at_the_saddle": "C–H 1.38 Å", "log10_prefactor": 13.0}, {"step": "CH2CH* + H* → C2H4*", "times": "4", "rev-vdW-DF2": [0.19, 0.45, 8.2, 9.1, 9.7], "r²SCAN+rVV10": [0.29, 0.55, 7.1, 8.2, 8.9], "optB88-vdW": [0.14, 0.45, 8.2, 9.1, 9.7], "RPBE": [0.13, 0.44, 8.3, 9.2, 9.8], "bonds_at_the_saddle": "C–H 1.58 Å", "log10_prefactor": 13.0}, {"step": "C2H4* → C2H4(g)", "times": "4", "rev-vdW-DF2": [1.37, 1.37, 2.3, 4.8, 6.5], "r²SCAN+rVV10": [1.56, 1.56, 0.3, 3.1, 5.1], "optB88-vdW": [1.26, 1.26, 3.5, 5.8, 7.3], "RPBE": [0.63, 0.63, 10.2, 11.3, 12.0], "log10_prefactor": 16.8}, {"step": "CH3* + H* → CH4*", "times": "2", "rev-vdW-DF2": [0.2, 0.79, 5.4, 7.0, 8.2], "r²SCAN+rVV10": [0.37, 0.97, 3.5, 5.5, 6.8], "optB88-vdW": [0.04, 0.73, 6.1, 7.6, 8.7], "RPBE": [-0.13, 0.62, 7.3, 8.6, 9.5], "bonds_at_the_saddle": "C–H 1.55 Å", "log10_prefactor": 14.0}, {"step": "CH4* → CH4(g)", "times": "2", "rev-vdW-DF2": [0.2, 0.2, 11.3, 11.5, 11.6], "r²SCAN+rVV10": [0.25, 0.25, 10.7, 11.0, 11.2], "optB88-vdW": [0.22, 0.22, 11.0, 11.3, 11.4], "RPBE": [-0.13, 0.0, 13.0, 13.1, 13.1], "log10_prefactor": 13.2}]}]}, "competing_reactions": {"fastest_steps_of_each_reactant_and_ligand": {"Ru(Me-amd)2(CO)2*": [{"step": "Ru(Me-amd)2(CO)2* → Ru(Me-amd)2(CO)* + CO*", "rev-vdW-DF2": [-0.7, 0.16, 11.6, 11.9, 12.1], "r²SCAN+rVV10": [-0.7, 0.19, 11.3, 11.6, 11.9], "optB88-vdW": [-0.69, 0.1, 12.2, 12.4, 12.5], "RPBE": [-0.82, 0.07, 12.5, 12.7, 12.8], "bonds_at_the_saddle": "Ru–C 2.43 Å", "log10_prefactor": 13.3}, {"step": "Ru(Me-amd)2(CO)2* → Ru(CH3NC(CH3)NCH2)(Me-amd)(CO)2* + H*", "values": "as above"}, {"step": "Ru(Me-amd)2(CO)2* → Ru(Me-amd)(CO)2* + Me-amd*", "rev-vdW-DF2": [-0.66, 0.56, 7.3, 8.4, 9.2], "r²SCAN+rVV10": [-0.56, 0.7, 5.8, 7.2, 8.1], "optB88-vdW": [-0.67, 0.47, 8.1, 9.1, 9.8], "RPBE": [-1.34, 0.17, 11.4, 11.8, 12.1], "bonds_at_the_saddle": "Ru–N 2.73 Å", "log10_prefactor": 13.3}, {"step": "Ru(Me-amd)2(CO)2* → Ru(Me-amd)2(CO)2(g)", "rev-vdW-DF2": [4.29, 4.29, -20.0, -12.0, -6.5], "r²SCAN+rVV10": [4.88, 4.88, -26.3, -17.2, -10.9], "optB88-vdW": [4.15, 4.15, -18.5, -10.8, -5.4], "RPBE": [0.65, 0.65, 13.0, 13.1, 13.1], "log10_prefactor": 25.7}], "Al(CH3)3*": [{"step": "Al(CH3)3* → Al(CH3)2* + CH3*", "values": "as above"}, {"step": "Al(CH3)3* → Al(CH3)3(g)", "rev-vdW-DF2": [1.85, 1.85, -0.7, 2.6, 4.9], "r²SCAN+rVV10": [2.16, 2.16, -4.0, -0.2, 2.5], "optB88-vdW": [1.77, 1.77, 0.2, 3.3, 5.5], "RPBE": [0.73, 0.73, 11.3, 12.5, 13.1], "log10_prefactor": 18.9}], "H2*": [{"step": "H2* → 2 H*", "rev-vdW-DF2": [-0.52, 0.02, 13.0, 13.1, 13.1], "r²SCAN+rVV10": [-0.66, 0.01, 13.0, 13.1, 13.1], "optB88-vdW": [-0.5, 0.03, 13.0, 13.1, 13.1], "RPBE": [-0.49, 0.02, 13.0, 13.1, 13.1], "bonds_at_the_saddle": "H–H 1.18 Å", "log10_prefactor": 13.2}, {"step": "H2* → H2(g)", "values": "as above"}], "Me-amd*": [{"step": "Me-amd* → CH3NC(CH3)NCH2* + H*", "rev-vdW-DF2": [-0.46, 0.5, 8.5, 9.2, 9.7], "r²SCAN+rVV10": [-0.71, 0.38, 9.7, 10.2, 10.5], "optB88-vdW": [-0.32, 0.58, 7.6, 8.4, 9.0], "RPBE": [-0.13, 0.78, 5.4, 6.7, 7.5], "bonds_at_the_saddle": "C–H 1.50 Å", "log10_prefactor": 13.6}], "CO*": [{"step": "CO* → C* + O*", "rev-vdW-DF2": [-0.01, 1.72, -5.9, -2.8, -0.6], "r²SCAN+rVV10": [-0.24, 1.76, -6.2, -3.1, -0.8], "optB88-vdW": [0.01, 1.74, -6.1, -3.0, -0.8], "RPBE": [0.45, 2.13, -10.2, -6.3, -3.6], "bonds_at_the_saddle": "C–O 1.71 Å", "log10_prefactor": 12.4}, {"step": "CO* → CO(g)", "values": "as above"}], "CH3*": [{"step": "CH3* → CH2* + H*", "values": "as above"}, {"step": "CH3* → CH3(g)", "rev-vdW-DF2": [2.2, 2.2, -6.2, -2.2, 0.5], "r²SCAN+rVV10": [2.17, 2.17, -5.8, -1.9, 0.8], "optB88-vdW": [2.08, 2.08, -4.8, -1.1, 1.5], "RPBE": [1.58, 1.58, 0.4, 3.2, 5.2], "log10_prefactor": 17.1}]}, "the_precursor_alone": {"about": "One dose and purge of the precursor on the clean face at 400 °C, in rev-vdW-DF2's simulation.", "gases_given_off_less_taken_up_per_nm2": {"H2(g)": 18, "HCN(g)": 10, "CO(g)": 5.1, "Ru(Me-amd)2(CO)2(g)": -2.5, "C2H2(g)": 0.021}, "left_on_each_nm2": {"C2*": 4.2, "C*": 1.6, "Al*": 0.15, "Al(Me-amd)*": 0.067}, "one_of_its_routes": "Ru(Me-amd)2(CO)2(g) → Ru(s) + 4 HCN(g) + 2 CO(g) + 7 H2(g) + 2 C2*", "steps": [{"step": "Ru(Me-amd)2(CO)2(g) → Ru(Me-amd)2(CO)2*", "values": "as above"}, {"step": "Ru(Me-amd)2(CO)2* → Ru(Me-amd)2(CO)* + CO*", "values": "as above"}, {"step": "Ru(Me-amd)2(CO)* → Ru(Me-amd)2* + CO*", "rev-vdW-DF2": [-0.77, 0.16, 11.8, 12.1, 12.3], "r²SCAN+rVV10": [-0.74, 0.17, 11.6, 11.9, 12.2], "optB88-vdW": [-0.73, 0.09, 12.5, 12.7, 12.8], "RPBE": [-1.15, 0.0, 13.0, 13.1, 13.1], "bonds_at_the_saddle": "Ru–C 2.43 Å", "log10_prefactor": 13.5}, {"step": "Ru(Me-amd)2* → Ru(CH3NC(CH3)NCH2)(Me-amd)* + H*", "rev-vdW-DF2": [-0.29, 0.61, 7.6, 8.5, 9.1], "r²SCAN+rVV10": [-0.41, 0.55, 8.3, 9.1, 9.6], "optB88-vdW": [-0.2, 0.7, 6.6, 7.7, 8.5], "RPBE": [-0.19, 0.69, 6.8, 7.8, 8.6], "bonds_at_the_saddle": "C–H 1.34 Å", "log10_prefactor": 13.9}, {"step": "Ru(CH3NC(CH3)NCH2)(Me-amd)* → Ru(Me-amd)* + CH3NC(CH3)NCH2*", "rev-vdW-DF2": [0.42, 1.72, -4.3, -1.1, 1.2], "r²SCAN+rVV10": [0.35, 1.77, -4.8, -1.5, 0.8], "optB88-vdW": [0.35, 1.66, -3.5, -0.5, 1.7], "RPBE": [-0.4, 1.61, -3.0, -0.1, 2.0], "bonds_at_the_saddle": "Ru–N 3.08 Å", "log10_prefactor": 14.1}, {"step": "Ru(Me-amd)* → Ru(CH3NC(CH3)NCH2)* + H*", "values": "as above"}, {"step": "Ru(CH3NC(CH3)NCH2)* → Ru* + CH3NC(CH3)NCH2*", "values": "as above"}, {"step": "CH3NC(CH3)NCH2* → CH3NC(CH3)NCH* + H*", "times": "2", "values": "as above"}, {"step": "CH3NC(CH3)NCH* → CH2NC(CH3)NCH* + H*", "times": "2", "values": "as above"}, {"step": "CH2NC(CH3)NCH* → CHNC(CH3)NCH* + H*", "times": "2", "values": "as above"}, {"step": "CHNC(CH3)NCH* → CHNC(CH3)NC* + H*", "times": "2", "values": "as above"}, {"step": "CHNC(CH3)NC* → CH3C(N)NC* + CH*", "times": "2", "values": "as above"}, {"step": "CH3C(N)NC* → CH2C(N)NC* + H*", "times": "2", "values": "as above"}, {"step": "CH2C(N)NC* → CH2CN* + CN*", "times": "2", "values": "as above"}, {"step": "CH2CN* → CHCN* + H*", "times": "2", "values": "as above"}, {"step": "CHCN* → CN* + CH*", "times": "2", "values": "as above"}, {"step": "CO* → CO(g)", "times": "2", "values": "as above"}, {"step": "CH* → C* + H*", "times": "4", "rev-vdW-DF2": [-0.02, 0.95, 4.3, 5.9, 7.0], "r²SCAN+rVV10": [-0.11, 0.96, 4.2, 5.8, 6.9], "optB88-vdW": [0.02, 1.0, 3.8, 5.5, 6.6], "RPBE": [0.03, 1.01, 3.7, 5.4, 6.6], "bonds_at_the_saddle": "C–H 1.61 Å", "log10_prefactor": 14.3}, {"step": "CN* + H* → HCN*", "times": "4", "values": "as above"}, {"step": "HCN* → HCN(g)", "times": "4", "values": "as above"}, {"step": "2 C* → C2*", "times": "2", "rev-vdW-DF2": [0.73, 1.85, -7.6, -4.2, -1.8], "r²SCAN+rVV10": [0.88, 2.01, -9.4, -5.6, -3.0], "optB88-vdW": [0.63, 1.83, -7.5, -4.1, -1.7], "RPBE": [0.8, 2.12, -10.5, -6.5, -3.8], "bonds_at_the_saddle": "C–C 1.94 Å", "log10_prefactor": 12.0}, {"step": "2 H* → H2*, with no saddle by assumption", "times": "7", "values": "as above"}, {"step": "H2* → H2(g)", "times": "7", "values": "as above"}, {"step": "Ru* → Ru(s)", "values": "as above"}]}, "by_thermodynamics": {"about": "Each reactant's most favourable overall reaction by itself or with the film, whatever its rate, among the calculated solids and this network's gases, by rev-vdW-DF2's free energy at 300 °C.", "Ru(Me-amd)2(CO)2": {"reaction": "16/3 RuAl(s) + Ru(Me-amd)2(CO)2(g) → 2/3 Al2O3(s) + 4 AlN(s) + 19/3 Ru(s) + 11/2 C(s) + 9/2 CH4(g)", "electronic energy, and free energy at 200, 300 and 400 °C with each gas at 1 bar, in eV": {"rev-vdW-DF2": [-15.93, -17.2, -17.38, -17.55], "r²SCAN+rVV10": [-16.79, -18.06, -18.25, -18.41], "optB88-vdW": [-17.0, -18.27, -18.45, -18.62], "RPBE": [-12.39, -13.67, -13.85, -14.01]}, "agreement": "The functionals agree on the sign at 300 °C, where they differ by up to 4.60 eV, or 27% of its mean size."}, "Al(CH3)3": {"reaction": "2 RuAl(s) + Al(CH3)3(g) → Ru2Al3(s) + 3/4 C(s) + 9/4 CH4(g)", "electronic energy, and free energy at 200, 300 and 400 °C with each gas at 1 bar, in eV": {"rev-vdW-DF2": [-2.11, -2.4, -2.47, -2.52], "r²SCAN+rVV10": [-2.29, -2.58, -2.64, -2.7], "optB88-vdW": [-1.95, -2.24, -2.3, -2.36], "RPBE": [-1.98, -2.27, -2.34, -2.4]}, "agreement": "The functionals agree on the sign at 300 °C, where they differ by up to 0.34 eV, or 14% of its mean size."}, "H2": "none"}, "decomposition_in_the_gas": {"method": "Single points in Gaussian bases in our DFT code, on PBE0-D3(BJ) structures, for the single steps that a search with the learned potential OrbMol-v2 found likeliest. Saddles have transition-state theory's rates, and bonds that break without one a ceiling, from rejoining at every collision. The rates are for 10 Pa of the vapour in 100 Pa of N2, and are forward ones alone, so less is lost where the products rejoin. Surfaces, chains and routes of several steps aren't counted, and can be far faster. Against 5 measured rates of silanes' and aluminium alkyls' eliminations at high pressure, the rates were off by a mean factor of 18.1 in ωB97M-V, 19.8 in PBE0-D3(BJ) and 86.0 in r²SCAN-D4. As free-energy barriers, in ωB97M-V, 8 differences between them of over 0.2 eV (0.68 on average) were 29% off, and 100% had the right sign. So ωB97M-V missed our pass mark (tenfold, with differences under 50% off and 85% right in sign). No transition metal's rate was checked, nor the slowing at low pressure. These rates aren't in the simulation.", "Ru(Me-amd)2(CO)2": {"fastest_at_400_°C": "Ru(Me-amd)2(CO)2 → Ru(Me-amd)2(CO) + CO", "log10 of a ceiling on the calculated channels' forward rate per second at 200, 300 and 400 °C": {"ωB97M-V": [0.5, 3.6, 5.7], "PBE0-D3(BJ)": [-1.7, 1.6, 4.0], "r²SCAN-D4": [-1.7, 2.1, 3.8], "ωB97M(2)": [-1.5, 2.0, 4.4], "CCSD(T)": [-0.5, 2.7, 5.0]}}, "Al(CH3)3": {"fastest_at_400_°C": "Al(CH3)3 → Al(CH3)2 + CH3", "log10 of a ceiling on the calculated channels' forward rate per second at 200, 300 and 400 °C": {"ωB97M-V": [-21.6, -14.8, -9.9], "PBE0-D3(BJ)": [-18.9, -12.6, -8.1], "r²SCAN-D4": [-17.6, -11.4, -7.1], "ωB97M(2)": [-21.1, -14.3, -9.6], "CCSD(T)": [-20.3, -13.7, -9.0]}}, "H2": {"fastest_at_400_°C": "H2 → 2 H", "log10 of a ceiling on the calculated channels' forward rate per second at 200, 300 and 400 °C": {"ωB97M-V": [-39.8, -31.6, -25.8], "PBE0-D3(BJ)": [-38.0, -30.1, -24.5], "r²SCAN-D4": [-39.4, -31.3, -25.6], "ωB97M(2)": [-39.8, -31.6, -25.8], "CCSD(T)": [-40.2, -31.9, -26.1]}}}}, "simulated_growth": {"about": "Simulated every 25 °C. Growth is the metal's atoms a nm² in the last cycle, and counts from 0.15. It's unlimited, as in chemical vapour deposition, if it's over 30 or if a dose of the precursor by itself still deposits over a quarter as much after 200 to 1,900 s of it, on the shared steps, which lack any traps or routes that this cycle's add. That deposit may then still be changing, by tenfold or more. What one reactant deposits otherwise is named at about that share, and etching is a net loss of the metal. Such rates assume an endless supply of gas. Self-limited growth needn't be saturated, since the cycle may clear the residues that stop a reactant by itself. A window is where growth is self-limited, the metal's share of the deposit is within 9 at.% of the film's, the precursor doesn't go on depositing with its residues, and no foreign solid is named. One is named only if it's favoured at the end of every dose (in unlimited growth, of the precursor's), among the elements and the incomplete set of compounds, nearly all binary, that were calculated. The face also has to hold over one atom a nm² of each of its foreign elements, even if only in whole ligands, so a solid may be favoured within a window too. Of several, the one that gains most for each of its atoms is named, though another may be more stable. Where the cycles swing, and no solid passes that test in all of them, one that passes it in over half of them is named. All four functionals put every checked deposition from a halide, a carbonyl or RuO4 too far uphill, by about half of its enthalpy's mean size, so a lack of growth, or etching, may be false even where they agree.", "doubt": "As the precursor lands, a ligand already lets go of much of its hold on the metal, so its binding includes that, and its first barriers aren't those of the whole molecule. Whether a search finds such a form is partly chance, and can make similar precursors' binding differ by over 2 eV. The precursor's carbon has no sink in the model's main runs, so any that stays shuts the face, and limits the growth by assumption. A lack of deposition by the precursor alone, or a window's upper end, is therefore no sign that it's stable. In the other limit, if its carbon can also become graphite with no barrier, which may be too easy, the precursor alone first goes on depositing at 200 °C in rev-vdW-DF2. Only bare C atoms and chains become graphite, so any other fragments can jam the face, and delay that by over 100 K. At 200 °C in r²SCAN+rVV10 the cycles don't settle, but swing, and their mean is given. Such swings need the model's uniform layer, and may not be real. Whether rev-vdW-DF2 has a window rests on which adsorbates are assumed to crowd each other.", "rev-vdW-DF2": {"outcomes": {"50 to 75 °C": "no growth of RuAl", "100 °C": "no growth of RuAl, with solid C favoured", "125 to 150 °C": "no growth of RuAl, with solid AlN favoured", "175 °C": "self-limited growth, off the film's composition, with solid Al2O3 favoured", "200 °C": "no growth of RuAl, with solid AlN favoured", "225 to 275 °C": "self-limited growth, off the film's composition, with solid Al4C3 favoured", "300 to 400 °C": "growth, off the film's composition, with solid Al4C3 favoured; the co-reactant by itself, from the clean face, goes on depositing its own metal", "425 to 650 °C": "the cycles deposit an excess of the co-reactant's metal, off the film's composition, with solid Al4C3 favoured; the co-reactant by itself, from the clean face, goes on depositing its own metal"}, "°C": [100, 150, 200, 250, 300, 350, 400], "Ru in a cycle": [0, 0.072, 0.024, 1.2, 1.4, 1.6, 1.7], "Al in a cycle": [0.15, 0.14, 0.11, 2.8, 4.8, 9.2, 28], "Ru from the precursor alone, with no sink for its carbon": [0.011, 0.0084, 0, 0.013, 0, 0, 0], "Ru from the precursor alone, if its residues can form solids, and its carbon graphite, with no barrier": [0.011, 0.014, 0.51, 4.6, 1.8, 3.6, 20], "atoms from Al(CH3)3 alone, in one dose after a long exposure of the clean face": [0, 0, 0.028, 0.054, 0.55, 4.3, 24], "still_changing_in_the_last_cycle": "100 to 150 °C", "C left in broken ligands by its first dose": [4.8, 5.4, 5.2, 6.3, 7.1, 9.6, 10], "at_150_°C_where_the_cycles_give_no_growth": {"left_on_each_nm2": {"Al*": 11, "CH3C(N)NC*": 3.9, "AlH2(CH3)*": 3.5, "H*": 3.2}, "most_limiting_step": "None was found within a few cycles, but making HCN* → HCN(g) ten times faster both ways helps later. Over the last 20 of 200 more cycles the mean growth is 0.11 with that haste, and 0.071 without. No other step was followed so long."}}, "r²SCAN+rVV10": {"outcomes": {"50 °C": "no growth of RuAl", "75 °C": "no growth of RuAl, with solid AlN favoured", "100 to 125 °C": "no growth of RuAl, with solid Al2O3 favoured", "150 °C": "no growth of RuAl, with solid AlN favoured", "175 °C": "no growth of RuAl, with solid Al2O3 favoured", "200 °C": "self-limited growth, off the film's composition, with solid Al2O3 favoured", "225 to 250 °C": "self-limited growth, off the film's composition, with solid Al4C3 favoured", "275 °C": "self-limited growth, off the film's composition", "300 °C": "self-limited growth, off the film's composition, with solid Al4C3 favoured", "325 °C": "self-limited growth, off the film's composition, with solid Al4C3 favoured; a dose converts or removes nearly all of the main solid within reach, so the amounts may depend on that assumed depth", "350 to 375 °C": "growth, off the film's composition, with solid Al4C3 favoured; the co-reactant by itself, from the clean face, goes on depositing its own metal", "400 to 425 °C": "growth, off the film's composition, with solid Al4C3 favoured; a dose converts or removes nearly all of the main solid within reach, so the amounts may depend on that assumed depth; the co-reactant by itself, from the clean face, goes on depositing its own metal", "450 to 650 °C": "the cycles deposit an excess of the co-reactant's metal, off the film's composition, with solid Al4C3 favoured; the co-reactant by itself, from the clean face, goes on depositing its own metal"}, "°C": [100, 150, 200, 250, 300, 350, 400], "Ru in a cycle": [0, 0, 0.19, 1.1, 1.9, 2.1, 2.0], "Al in a cycle": [0, 0, 0.47, 2.6, 4.5, 7.2, 12], "Ru from the precursor alone, with no sink for its carbon": [0.0073, 0, 0.019, 0, 0, 0, 0], "Ru from the precursor alone, if its residues can form solids, and its carbon graphite, with no barrier": [0.0073, 0, 0.1, 1.1, 9.0, 40, 20], "atoms from Al(CH3)3 alone, in one dose after a long exposure of the clean face": [0, 0.021, 0, 0.023, 0.14, 1.2, 7.5], "where_the_layer_swings_from_cycle_to_cycle_so_that_the_last_ones'_mean_is_given": "175 to 200 °C", "C left in broken ligands by its first dose": [4.7, 5.9, 9.8, 8.8, 12, 12, 12], "at_175_°C_where_the_cycles_give_no_growth": {"left_on_each_nm2": {"Al*": 14, "H*": 7.9, "AlH2(CH3)*": 6.4, "CO*": 3.3}}}, "optB88-vdW": {"outcomes": {"50 to 75 °C": "no growth of RuAl", "100 to 125 °C": "no growth of RuAl, with solid AlN favoured", "150 to 175 °C": "self-limited growth, off the film's composition, with solid Al2O3 favoured", "200 °C": "self-limited growth, off the film's composition, with solid Al4C3 favoured", "225 to 250 °C": "self-limited growth, off the film's composition, with solid AlN favoured", "275 to 325 °C": "self-limited growth, off the film's composition, with solid Al4C3 favoured", "350 to 375 °C": "growth, off the film's composition, with solid Al4C3 favoured; the co-reactant by itself, from the clean face, goes on depositing its own metal", "400 °C": "growth, off the film's composition, with solid Al4C3 favoured; a dose converts or removes nearly all of the main solid within reach, so the amounts may depend on that assumed depth; the co-reactant by itself, from the clean face, goes on depositing its own metal", "425 °C": "growth, off the film's composition, with solid Al4C3 favoured; the co-reactant by itself, from the clean face, goes on depositing its own metal", "450 °C": "growth, off the film's composition, with solid Al4C3 favoured; a dose converts or removes nearly all of the main solid within reach, so the amounts may depend on that assumed depth; the co-reactant by itself, from the clean face, goes on depositing its own metal", "475 °C": "the cycles deposit an excess of the co-reactant's metal, off the film's composition, with solid Al4C3 favoured; a dose converts or removes nearly all of the main solid within reach, so the amounts may depend on that assumed depth; the co-reactant by itself, from the clean face, goes on depositing its own metal", "500 to 650 °C": "the cycles deposit an excess of the co-reactant's metal, off the film's composition, with solid Al4C3 favoured; the co-reactant by itself, from the clean face, goes on depositing its own metal"}, "°C": [100, 150, 200, 250, 300, 350, 400], "Ru in a cycle": [0.023, 0.2, 0.42, 0.47, 1.0, 2.1, 2.1], "Al in a cycle": [0.076, 0.41, 1.1, 1.6, 3.6, 7.4, 11], "Ru from the precursor alone, with no sink for its carbon": [0, 0.012, 0, 0.016, 0, 0, 0], "Ru from the precursor alone, if its residues can form solids, and its carbon graphite, with no barrier": [0, 0.026, 0.53, 0.26, 1.4, 6.6, 48], "atoms from Al(CH3)3 alone, in one dose after a long exposure of the clean face": [0.009, 0, 0.0074, 0.017, 0.1, 0.88, 5.4], "still_changing_in_the_last_cycle": "100 °C", "C left in broken ligands by its first dose": [5.7, 9.3, 5.8, 5.2, 5.7, 10, 11], "at_125_°C_where_the_cycles_give_no_growth": {"left_on_each_nm2": {"Al*": 8.1, "AlH(CH3)*": 3.5, "AlH2(CH3)*": 3.0, "CHNC(CH3)NC*": 2.1}, "most_limiting_step": "H2* → H2(g), in the dose and purge of Ru(Me-amd)2(CO)2. Its barrier on the bare face is 0.69 eV. Made ten times faster both ways, it raises the growth a few cycles later from 0.0049 to 0.0088, the most of 2 tried that pile up no residue. Over the last 20 of 200 more cycles the mean growth is 0.01 with that haste, and 0.0056 without."}}, "RPBE": {"outcomes": {"50 to 150 °C": "no growth of RuAl, with solid AlN favoured", "175 to 325 °C": "no growth of RuAl, with solid Al4C3 favoured", "350 °C": "the cycles deposit an excess of the co-reactant's metal, with solid Al4C3 favoured", "375 to 450 °C": "the cycles deposit an excess of the co-reactant's metal, with solid C favoured; the co-reactant by itself, from the clean face, goes on depositing its own metal", "475 to 650 °C": "the cycles deposit an excess of the co-reactant's metal, with solid Al4C3 favoured; the co-reactant by itself, from the clean face, goes on depositing its own metal"}, "°C": [100, 150, 200, 250, 300, 350, 400], "Ru in a cycle": [0, 0, 0, 0, 0, 0, 0], "Al in a cycle": [0, 0.22, 0.32, 0.65, 1.1, 3.0], "Ru from the precursor alone, with no sink for its carbon": [0, 0, 0, 0, 0, 0, 0], "Ru from the precursor alone, if its residues can form solids, and its carbon graphite, with no barrier": [0, 0, 0, 0.0075, 0, 0, 0], "atoms from Al(CH3)3 alone, in one dose after a long exposure of the clean face": [0, 0, 0, 0, 0.025, 0.081, 0.46], "still_changing_in_the_last_cycle": "125 to 150 °C", "C left in broken ligands by its first dose": [1.3, 0.54, 0.17, 0.061, 0.023, 0.0087, 0], "at_325_°C_where_the_cycles_give_no_growth": {"left_on_each_nm2": {"Al*": 14, "Al(CH3)*": 6.7, "C*": 4.0, "AlH*": 0.094}}}, "rev-vdW-DF2, if every adsorbate crowds every other": {"50 to 75 °C": "no growth of RuAl, with solid Al2O3 favoured", "100 to 150 °C": "no growth of RuAl, with solid AlN favoured", "175 °C": "self-limited growth, off the film's composition, with solid AlN favoured", "200 °C": "self-limited growth, off the film's composition, with solid AlN favoured; a dose converts or removes nearly all of the main solid within reach, so the amounts may depend on that assumed depth", "225 °C": "no growth of RuAl, with solid AlN favoured", "250 °C": "self-limited growth, off the film's composition, with solid AlN favoured", "275 °C": "self-limited growth, with solid AlN favoured", "300 °C": "self-limited growth; a dose converts or removes nearly all of the main solid within reach, so the amounts may depend on that assumed depth", "325 °C": "no growth of RuAl", "350 to 375 °C": "self-limited growth", "400 to 425 °C": "self-limited growth; a dose converts or removes nearly all of the main solid within reach, so the amounts may depend on that assumed depth", "450 to 650 °C": "no growth of RuAl"}}, "one_simulated_cycle": {"about": "Cycle 50 of rev-vdW-DF2's simulation at 250 °C, on each nm². Only the largest amounts are given.", "doses": [{"dose": "Ru(Me-amd)2(CO)2", "gases_given_off_less_taken_up": {"H2(g)": 7.6, "HCN(g)": 4.7, "CO(g)": 2.1, "Ru(Me-amd)2(CO)2(g)": -1.2, "C2H4(g)": 0.0058}, "left_after_its_purge": {"Al*": 13, "Al(CH3)*": 5.6, "C2*": 2.5, "C*": 1.6, "AlH*": 1.5, "CHC*": 0.72}, "change_in_solids": {"RuAl2(s)": 2.0, "Ru4Al13(s)": -0.2, "RuAl6(s)": -0.04}}, {"dose": "Al(CH3)3", "gases_given_off_less_taken_up": {"H2(g)": 8.8, "Al(CH3)3(g)": -2.8, "C2H2(g)": 0.86, "CO(g)": 0.22, "HCN(g)": 0.032, "C2H4(g)": 0.028}, "left_after_its_purge": {"Al*": 14, "Al(CH3)*": 7.7, "C2*": 4.8, "CHC*": 1.3, "C2H2*": 0.29, "AlH(CH3)*": 0.19}, "change_in_solids": {"RuAl2(s)": -0.71, "Ru4Al13(s)": 0.17, "RuAl6(s)": 0.036}}, {"dose": "H2", "gases_given_off_less_taken_up": {"H2(g)": -13, "CH4(g)": 5.6, "C2H4(g)": 2.9, "AlH2(Me-amd)(g)": 0.0069}, "left_after_its_purge": {"Al*": 14, "Al(CH3)*": 5.7, "C*": 3.6, "AlH*": 1.6, "Ru(CH3NC(CH3)NCH2)(Me-amd)*": 0.096, "AlH(CH3)*": 0.055}, "change_in_solids": {"RuAl2(s)": -0.42, "Ru4Al13(s)": 0.1}}]}, "simulated_window_up_to_400_°C": {"rev-vdW-DF2": "none", "r²SCAN+rVV10": "none", "optB88-vdW": "none", "RPBE": "none", "agreement": "No functional has one.", "rev-vdW-DF2, if every adsorbate crowds every other": "300 and 350 to 400 °C", "self-limited growth, without the window's other conditions": {"rev-vdW-DF2": "175 and 225 to 275 °C", "r²SCAN+rVV10": "200 to 325 °C", "optB88-vdW": "150 to 325 °C", "RPBE": "none"}}}